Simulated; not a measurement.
{"formula": "Fe6AlGe", "space_group": "P4/mmm", "property": "optical response and colour of a metal", "method": {"name": "r²SCAN", "program": "dft", "known_error": "In our tests on 21 metals, its reflectance near 633 nm missed the measured one by 4 percentage points in the median, but by 19 to 28 in copper, TiN and AuAl₂, and in an earlier test by 38 in VN."}, "notes": ["The spectrum is that of independent particles, without local fields or spin–orbit coupling. The free electrons' damping isn't calculated, but taken as 0.1 eV. The transitions between bands are smeared by 0.1 eV, and their lifetimes, which would smooth peaks and dips, are left out.", "A reflectance is a flat surface's at normal incidence, and the colour is that of its mirror reflection in daylight. They and ε are means over polarisations. The film is free-standing and has that mean ε, and the sunlight is AM1.5G. The sphere is far smaller than the wavelength, and a value for a range is a mean over photon energy.", "These are the figures of the magnetic order that is given, and can change much with that order. The plasma energy and colour can be far off if the moments are false.", "The lowest plasmon is taken as the first energy at which ε₁ rises through zero with an ε₂ under 2, or under 5 if that zero is sharp. The strongest peak of energy loss can lie far higher. Over 8 eV ε₁ often grazes zero, so the plasmon can be many eV wide, and another zero could have counted. Its energy hasn't been tested against measurement.", "The remaining notes are on the crystal's structure and ground state.", "r²SCAN puts the magnetic metals Cr, Fe and Co too low in energy beside many of their compounds, so one that has been made can seem unstable, most of all where that element is among its competing phases.", "r²SCAN can give a metal moments that are too large, or that the real one lacks, and can choose the wrong order."], "caution": "The crystal's structure or ground state is in some doubt; see the notes after the results.", "values": {"unscreened_plasma_energy_of_free_electrons_eV": 5.93, "polarisation_of_plasmon_and_onset": "none, as they are those of the mean ε", "lowest_plasmon_eV": 19.54, "interband_onset_eV": null, "reflectance_percent": {"450 nm": 50, "550 nm": 51, "633 nm": 56, "650 nm": 56}, "permittivity_at_633_nm": {"ε1": -3.3, "ε2": 19}, "interband_ε2": {"0.5 eV": 48, "0.75 eV": 24, "1 eV": 17, "1.25 eV": 18, "1.5 eV": 19, "2 eV": 18, "3 eV": 15, "5 eV": 7.2}, "plasmonic_quality_−ε1/ε2_at_633_nm": 0.17, "colour_CIELAB": {"L*": 78, "a*": 2, "b*": 2, "C*": 3}, "sunlight_absorbed_by_an_opaque_piece_percent": 38, "daylight_through_a_10_nm_film_percent": 27, "width_of_hyperbolic_range_eV": 0.0, "absorption_of_a_small_sphere_in_water_um2_per_um3": {"400 to 700 nm": 16, "700 to 1350 nm": 6.4}, "mean_interband_ε2_from_800_to_2500_nm": 22}, "structure": {"cell": {"a": 3.858, "c": 6.522}, "sites": [["Fe", "1a", 0, 0, 0], ["Fe", "1d", 0.5, 0.5, 0.5], ["Fe", "4i", 0, 0.5, 0.2494], ["Al", "1b", 0, 0, 0.5], ["Ge", "1c", 0.5, 0.5, 0]], "relaxed_in": "r²SCAN", "starting_structure": "a calculated one from the Open Quantum Materials Database"}, "ground_state": {"method": "r²SCAN", "program": "dft", "energy_above_hull_meV_per_atom": 32, "magnetic_order": "ferromagnetic"}, "notes_on_the_results": {"notes": ["The free electrons' plasma energy is 5.93 eV (6.0 across c and 5.9 along c). The mean ε₁ first rises through zero at 4.74 eV, but with an ε₂ of 7.0 that is too damped to count as a plasmon. The lowest zero that is sharp, or has little loss, is the plasmon at 19.54 eV.", "The mean ε₂ of the transitions between bands is already over 1 at 0.3 eV, the lowest energy that is looked at, so no onset is given. A clear window, in which it stays under 1 just above the plasmon, is looked for only where the plasmon lies under 5 eV.", "The absorption of a small sphere of it in water has no strong, clear peak between 0.5 and 5 eV, but rises to 58 μm² per μm³ by 5 eV. The sphere's plasmon needs ε₁ near −3.5 and a small ε₂.", "From 5.09 eV to 5.97 eV, ε₁ is negative for one polarisation and positive for another, and that is the widest of several such stretches. But to count as hyperbolic it has to be larger in size than ε₂ in both, and no such range is 0.05 eV wide. Within that stretch it comes nearest at 5.56 eV, where ε is 0.73 + 6.4i across c and −0.96 + 6.9i along c.", "The remaining notes are on the crystal's structure and ground state.", "Another structure of this formula, one built by analogy with a form of Ni₆AlGe, in space group P4/mmm too but with its atoms arranged differently, lies 27 meV per atom below the crystal."]}, "run_times": {"this_property": ["r²SCAN single point with independent-particle optics (8 atoms, 968 k-points, 62 empty bands, spin-polarised): 43 min on 4 vCPUs (Intel Xeon)."]}}